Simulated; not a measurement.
{"formula": "MnIrPt6", "space_group": "C2/m", "property": "plasma frequency and Fermi velocity", "method": {"name": "r²SCAN", "program": "The DFT code and BoltzTraP2 26.3.1", "known_error": "In our tests on 28 metals, its plasma frequencies missed the measured ones by 13% in the median and were mostly too high, most of all in the magnets Fe and FeSn, at 1.7 and 2.6 times the measured."}, "notes": ["BoltzTraP2 interpolated the bands from 13912 irreducible k-points. The sums over the Fermi surface are at 300 K, without spin–orbit coupling. The plasma frequency is Drude's, unscreened. All electrons are taken to have one mean free path λ, which isn't calculated. Correlations that make electrons heavier are left out.", "These are the figures of the magnetic order that is given, and can change much with that order.", "The remaining notes are on the crystal's structure and ground state.", "r²SCAN can give a metal moments that are too large, or that the real one lacks, and can choose the wrong order."], "values": {"plasma_frequency_eV": 2.98, "rms_fermi_velocity_1e5_m_per_s": 2.22, "resistivity_times_mean_free_path_1e-16_ohm_m2": 13.9, "lowest_plasma_frequency_eV": 2.62, "highest_plasma_frequency_eV": 3.22, "resistivity_times_mean_free_path_along_best_axis_1e-16_ohm_m2": 11.9, "resistivity_times_mean_free_path_along_worst_axis_1e-16_ohm_m2": 17.0}, "structure": {"cell": {"a": 8.771, "b": 3.914, "c": 7.814, "beta": 116.55}, "sites": [["Mn", "2a", 0, 0, 0], ["Ir", "2c", 0, 0, 0.5], ["Pt", "4i", 0.2488, 0, 0.3739], ["Pt", "4i", 0.2484, 0, 0.8747], ["Pt", "4i", 0.4996, 0, 0.2473]], "relaxed_in": "r²SCAN", "starting_structure": "a calculated one from the Alexandria database"}, "ground_state": {"method": "r²SCAN", "program": "dft", "energy_above_hull_meV_per_atom": 80, "magnetic_order": "antiferromagnetic"}, "notes_on_the_results": {"notes": ["The plasma frequency is 3.22 eV along b, 3.06 at 12° from c and 2.62 at 12° from the normal to the bc plane, with a root mean square of 2.98. On their own k-mesh, these sums have 1.03 states per eV and atom at the Fermi level.", "The resistivity times λ is 11.9 × 10⁻¹⁶ Ω m² along b, 13.6 at 10° from c and 17.0 at 10° from the normal to the bc plane, with a harmonic mean of 13.9."]}, "run_times": {"this_property": ["r²SCAN single point with band energies, 72 runs (16 atoms, 420 k-points, spin-polarised): from 37 s to 2.1 min (both of those: bands at 331 k-points) on 16 vCPUs, summing to 77 min.", "BoltzTraP2, band interpolation and Boltzmann transport, 4 runs (16 atoms, 32 bands): from 5 s (91 irreducible k-points) to 22 s (1,764 irreducible k-points) on 4 vCPUs (Intel Xeon), summing to 41 s.", "BoltzTraP2, band interpolation and Boltzmann transport, 2 runs (16 atoms, 32 bands): 72 s (4,927 irreducible k-points) and 12 min (13,912 irreducible k-points) on 32 vCPUs (Intel Xeon).", "Together these used 28 vCPU-hours."]}}